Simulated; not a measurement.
{"formula": "Al2GeO4F2", "space_group": "Pnma", "property": "point defect", "of": {"defect": "Sm on Al's site"}, "method": {"name": "r²SCAN supercell at one k-point, searched from several starting structures in PBEsol, corrected for its size, and set against HSE06's band edges, with the 4f electrons of Sm held in the core, as many as Sm³⁺ has", "program": "VASP 6.6.1, with our DFT code for the band edges and the permittivity, and pydefect 0.10.1 for the correction", "known_error": "This sort of defect wasn't checked systematically, but donors' levels deeper than 0.1 eV were 0.4 eV from measured ones on average, and anion vacancies' 0.6 eV; any level at which the 4f shell of Sm gains or loses an electron is missing, and so is any charge that needs one, and localised holes were up to 0.8 eV too deep; formation energies were 0.5 eV off for Schottky and Frenkel pairs, nearly all in halides, and a like calculation of neutral oxygen vacancies was 0.8 eV off."}, "notes": ["Charges from +2 to −2 were calculated, in a supercell of 72 atoms whose images lie 9.5 Å apart. There, at one mean-value k-point, away from Γ, VASP relaxed 19 defect structures with PBEsol, and then, with r²SCAN, the best at each charge that the defect held. A relaxation stops, often at its first step in the second functional, once it is predicted to gain under 4 meV more in the first or 8 meV in the second, and that gain is counted. One that runs out of steps may have up to 50 meV left. The size correction (after Kumagai and Oba) uses a static permittivity of 6.6 to 7.0 by axis.", "The competing phases have Sm only as trivalent, so a real phase with another valence could raise the defect's least cost.", "The remaining notes are on the crystal's structure and ground state.", "The gap in r²SCAN is typically 20 to 30% too narrow, by our tests."], "caution": "Some of these results are doubtful; see the notes after them.", "values": {"host_band_gap_eV": 6.47, "stable_charges": [1, 0, -2], "transition_levels": [{"charges": "+1/0", "above_valence_band_eV": 1.27, "below_conduction_band_eV": 5.2, "kind": "hole localised at the defect"}, {"charges": "0/-2", "above_valence_band_eV": 6.18, "below_conduction_band_eV": 0.29}], "formation_energy_with_fermi_level_at_valence_band_top_eV": {"+1": 1.99, "0": 3.26, "-1": 9.75, "-2": 15.62}, "formation_energy_with_fermi_level_in_mid_gap_eV": 3.26, "growth_for_these_energies": {"favours_the_defect": "most", "chemical_potentials_from_elements_at_0_K_eV": {"Sm": -5.99, "Al": -4.23}, "in_equilibrium_with": ["solid GeO₂ from the Materials Project", "solid Al₂GeO₅ (structure by analogy)", "solid SmF₃ from the Materials Project"]}, "unpaired_electrons_outside_4f_shells": {"+1": 1, "0": 0, "-2": 0}, "capture_of_a_carrier": {"charge_before": 1, "captures": "electron", "zero_phonon_line_eV": 5.2, "relaxation_energy_eV": 1.63, "mean_phonon_energy_meV": 67, "huang_rhys_factor": 24.4, "classical_barrier_to_nonradiative_capture_eV": 1.96, "emission_peak_if_radiative_eV": 3.57, "emission_width_at_300_K_eV": 0.84}}, "structure": {"cell": {"a": 8.988, "b": 8.529, "c": 4.758}, "sites": [["Al", "8d", 0.131, 0.082, 0.093], ["Ge", "4c", 0.4399, 0.25, 0.9003], ["O", "4c", 0.0345, 0.25, 0.2786], ["O", "4c", 0.2462, 0.25, 0.9563], ["O", "8d", 0.0088, 0.5838, 0.2063], ["F", "8d", 0.249, 0.5534, 0.8959]], "relaxed_in": "r²SCAN", "starting_structure": "a measured one from the Crystallography Open Database"}, "ground_state": {"method": "r²SCAN", "program": "our DFT code", "energy_above_hull_meV_per_atom": 0, "magnetic_order": "none"}, "notes_on_the_results": {"notes": ["Aligned by the mean electrostatic potential, HSE06's valence-band top lies 0.92 eV below r²SCAN's, and its conduction-band bottom 0.30 eV above r²SCAN's, whose gap is 5.25 eV with the supercell's settings. Unless it is said below, a deep level stays put while those edges move, so its depth changes by that edge's shift.", "At the level (+1/0) the hole is localised on a single O (one with 2 Al and 1 Ge neighbours). Its energy is taken from the orbital that it empties, in the distorted cell with that orbital filled, since r²SCAN would spread it out, and moves with the valence-band top from r²SCAN to HSE06. The level (0/−2) takes more than one electron at once (negative U), and there the charge −1 lies 0.31 eV higher.", "At a charge of 0, it has 2 F at 2.14 Å and 4 O at 2.21 to 2.31 Å, where Al had 2 F at 1.82 Å and 4 O at 1.87 to 1.90 Å, and lies 0.3 Å off the site. At a charge of −2, it has 2 F at 2.16 Å and 5 O at 2.22 to 2.46 Å, where Al had 2 F at 1.82 Å and 4 O at 1.87 to 1.90 Å, and lies 0.5 Å off the site, and one O atom has moved 1.1 Å towards the defect's site. At a charge of +1 the defect has the localised hole. 78% of its orbital is on one O, with 10% on one F nearby. The O's bond to Ge, of 1.76 Å, lengthens by 0.11 Å, and its 2 bonds to Al, of 1.90 Å, lengthen by 0.14 Å. Farther out, one F at 2.39 Å moves most, by 0.30 Å inwards.", "At a charge of +1 the defect can capture an electron from the conduction-band bottom, which frees 5.20 eV. The atoms then move, by 2.7 amu^½ Å in mass-weighted distance, and give 1.63 eV to phonons, so the emission peaks at 3.57 eV. Of that relaxation, 0.41 eV is the correction for the cell's size, mostly for the ions' polarisation beyond it. The motion and its forces are only those within the cell. By the forces that set off that motion, the phonons' mean energy is 67 meV, and so the Huang–Rhys factor is 24. That makes the band 0.78 eV wide at half its height in the cold, and 0.84 eV at 300 K. The two states' parabolas cross 2.0 eV up, which is the classical barrier to capture without light. Any error in HSE06's gap passes into these energies. Stiff modes rule the phonons' mean energy, so the Huang–Rhys factor is a lower bound. This isn't the light of a transition within Sm's own d or f shells, which wasn't calculated. The electron is taken from its band's edge, though by this method it first traps itself in this crystal, by 0.31 eV, which would lower the zero-phonon line by as much. In our tests in GaN, this method's emission peaks were 0.15 to 0.9 eV too low.", "The 4f electrons of Sm are held in the core, so any band edge, level or trapping that they would bring is left out. That near the conduction-band bottom, and at so high a charge, (0/−2) may not lie in the gap at all, given the error of the correction for the cell's size.", "By this method a hole also traps itself in the perfect crystal, by 0.92 eV, so no more than the rest of its depth binds it to the defect.", "F₂ and O₂ are taken as no richer than at 1000 K and 1 bar, and all else is at 0 K. The supercell's shape and volume were held, and the strain around this Sm reaches its images, so the formation energies may be too high or too low.", "The level (0/−2) lies inside r²SCAN's own conduction band, and would leave the gap if it moved with that edge to HSE06's. By this method, the last electron at a charge of −2 is bound hardly more deeply, if at all, than one that traps itself in the perfect crystal, which gains 0.31 eV with its self-interaction avoided. So it may belong or pass to the host, and that charge may not be stable. An electron that might trap itself beside it wasn't sought. Only the nearest neighbours are listed, so longer bonds may be left out. HSE06 often makes so wide a gap too narrow, by a few tenths of an eV or, in the widest, by over 2 eV, so levels may lie further from one edge or both than is given, and one just inside the true gap may be missed. The edges' error also passes into the formation energies of charged states, and of those with a shallow or localised carrier."]}, "run_times": {"this_property": ["Our DFT code, r²SCAN single point (36 atoms, 24 k-points): 13 s on 4 vCPUs (AMD EPYC).", "Our DFT code, HSE06 single point (36 atoms, 16 k-points): 64 s on 16 vCPUs (AMD EPYC).", "Our DFT code, r²SCAN single point with band energies (36 atoms, 54 k-points, bands at 4 k-points): 11 s on 16 vCPUs (AMD EPYC).", "Our DFT code, r²SCAN DFPT Γ-point phonons, permittivity and Born charges with their ground state (36 atoms, 24 k-points, further k-points of its own for the field's response): 81 s on 16 vCPUs (AMD EPYC).", "pydefect, finite-size charge corrections, 26 runs: 2 to 3 s each on 4 vCPUs (AMD EPYC), summing to 54 s.", "Its runs, timed or not, include those on the perfect crystal, and any on an element, but not those behind its hull of competing phases."]}}